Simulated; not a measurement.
{"material": "amorphous Ga₀.₉Al₀.₁O₁.₀₉N₀.₂₇ on GaN", "family": "amorphous insulators on GaN and silicon carbide", "design": {"channel": "GaN", "host": "Ga", "guest": "Al", "share": 0.1, "nitrogen": 0.2}, "what": "one cell of amorphous Ga₀.₉Al₀.₁O₁.₀₉N₀.₂₇", "formula": "Al5Ga47N14O57", "method": "Quenched from the melt with the learned potential PET-MAD, which also gave the vibrations, and relaxed with its cell in r²SCAN (our DFT code). The gap with vibrations is from one snapshot, so its difference from the gap at rest is noisy. A gap is at Γ. It passes over one filled level for every 20 anions, and up to as many empty ones that are spread over fewer than ten atoms. The optical permittivity is from r²SCAN in VASP.", "check_against_measurements": {"summary": "Barriers for holes were compared with 18 photoemission values from three groups, mostly of simple oxides on GaN. A change of insulator within one group's values was 0.63 eV off, against 1.03 eV for predicting no change, but among the metal oxides alone it was hardly better than predicting no change. Barriers for electrons failed the same check (1.6 eV off, no better than no change), and oxynitrides, the interface's own dipole and the other properties are unchecked.", "properties": {"barrier for holes": {"bar": "missed, with an error in a change of 0.63 eV, where 0.5 was allowed and predicting no change gives 1.03", "least_change_taken_as_resolved": "0.65 eV"}}, "failed": {"barrier for electrons": "an error in a change of 1.63 eV, against a bar of 0.50 and 1.60 for predicting no change"}}, "known_limit": "Against 12 measured cases on GaN and SiC, ten of this method's conduction edges were within about 0.8 eV, as often high as low. MgO's was about 3 eV too low, and that of an oxide of Al and Ti 1.5 eV too high. So a change in the barrier for electrons between insulators was no better than predicting none.", "caveats": ["By our own rule, a cell is partly crystallised if its cations' strongest Bragg peak is over half a perfect crystal's. Glassy ones have 0.15 to 0.4 of it, and some lie between.", "The hybrid's gaps of these glasses can miss those of real films by about 2 eV either way. Silica's is 9.9 eV against a measured 8.9 (Afanas'ev and Stesmans, 2000), and MgO's barriers on GaN are 2.3 eV for holes and 0.1 for electrons, against a measured 1.2 and 2.8 (Supardan and colleagues, 2019)."], "quench_ps": 14.7, "partly_crystallised": false, "density_g_cm3": 4.926, "optical_permittivity_zz": 3.769, "gap_ev": {"r2scan": 2.368, "hse06": 3.336, "dielectric_dependent_pbe0": 4.196, "dielectric_dependent_pbe0_with_vibrations": 4.02}, "cations": {"Al": {"anions_around": 4.0, "median_bond_angstrom": 1.768}, "Ga": {"anions_around": 4.255, "median_bond_angstrom": 1.902}}, "largest_force_left_ev_angstrom": 0.051, "structure_from_learned_potential": {"lattice_angstrom": [[11.511, 0.0, 0.0], [0.0, 11.511, 0.0], [0.0, 0.0, 11.511]], "sites_fractional": [["Ga", 0.4579, 0.5711, 0.4442], ["O", 0.4626, 0.4443, 0.0833], ["O", 0.7839, 0.8449, 0.1384], ["O", 0.4245, 0.0963, 0.9944], ["Ga", 0.9776, 0.7777, 0.7598], ["Al", 0.6968, 0.8042, 0.7329], ["O", 0.6602, 0.0148, 0.0268], ["Ga", 0.9927, 0.0243, 0.6508], ["Ga", 0.9556, 0.6156, 0.3272], ["Ga", 0.7547, 0.8503, 0.2995], ["Ga", 0.372, 0.3527, 0.3003], ["O", 0.6773, 0.3611, 0.2267], ["O", 0.8314, 0.0738, 0.6514], ["O", 0.4475, 0.2421, 0.1935], ["Ga", 0.6371, 0.3645, 0.8254], ["Ga", 0.4087, 0.865, 0.4851], ["Ga", 0.4887, 0.0576, 0.673], ["O", 0.8534, 0.6273, 0.9951], ["Ga", 0.1052, 0.8272, 0.9664], ["Ga", 0.2333, 0.9905, 0.298], ["N", 0.7985, 0.9913, 0.3776], ["Ga", 0.1368, 0.3353, 0.9677], ["O", 0.1316, 0.1141, 0.6131], ["O", 0.0743, 0.453, 0.0694], ["O", 0.0032, 0.9291, 0.0512], ["O", 0.467, 0.2923, 0.4172], ["O", 0.2324, 0.3394, 0.2312], ["Ga", 0.9403, 0.4978, 0.998], ["O", 0.8202, 0.7338, 0.7867], ["O", 0.853, 0.3637, 0.0418], ["Ga", 0.5527, 0.6038, 0.8772], ["O", 0.9761, 0.7091, 0.6114], ["O", 0.1723, 0.3148, 0.4692], ["Ga", 0.22, 0.4085, 0.5855], ["O", 0.2963, 0.3081, 0.6909], ["O", 0.5678, 0.7107, 0.743], ["O", 0.1066, 0.598, 0.2643], ["N", 0.0666, 0.2003, 0.0666], ["O", 0.6225, 0.1692, 0.3398], ["Ga", 0.4837, 0.1202, 0.4252], ["Ga", 0.7377, 0.0039, 0.5356], ["N", 0.1477, 0.5466, 0.6466], ["N", 0.8616, 0.1229, 0.1648], ["Ga", 0.8783, 0.7904, 0.5189], ["Ga", 0.7027, 0.4647, 0.5706], ["Ga", 0.3343, 0.1838, 0.0982], ["Ga", 0.7526, 0.0934, 0.7913], ["Al", 0.8147, 0.5847, 0.8169], ["Al", 0.105, 0.183, 0.4743], ["Ga", 0.9843, 0.5427, 0.6057], ["O", 0.4876, 0.8724, 0.1], ["O", 0.9768, 0.9255, 0.5198], ["O", 0.2207, 0.4755, 0.8964], ["N", 0.3984, 0.975, 0.3579], ["O", 0.9505, 0.1777, 0.4742], ["Ga", 0.1791, 0.6014, 0.8062], ["O", 0.6033, 0.82, 0.3407], ["O", 0.998, 0.9322, 0.7734], ["Ga", 0.9171, 0.2191, 0.9907], ["Ga", 0.9251, 0.3441, 0.4549], ["O", 0.592, 0.063, 0.5454], ["N", 0.4288, 0.8641, 0.8857], ["O", 0.0198, 0.2776, 0.865], ["O", 0.2902, 0.2894, 0.9864], ["Ga", 0.7378, 0.6974, 0.0758], ["Ga", 0.4396, 0.4112, 0.6797], ["O", 0.5995, 0.375, 0.657], ["Ga", 0.471, 0.5884, 0.16], ["Ga", 0.6231, 0.3384, 0.3833], ["N", 0.103, 0.0894, 0.3391], ["O", 0.9605, 0.5131, 0.449], ["O", 0.8395, 0.5444, 0.2347], ["O", 0.4332, 0.6334, 0.9965], ["Ga", 0.1155, 0.0486, 0.0458], ["O", 0.6173, 0.277, 0.9787], ["Ga", 0.2843, 0.634, 0.591], ["O", 0.5877, 0.1352, 0.7877], ["Ga", 0.7482, 0.1109, 0.2748], ["Ga", 0.4756, 0.8578, 0.2547], ["N", 0.6194, 0.522, 0.4364], ["Ga", 0.3753, 0.7812, 0.0233], ["Ga", 0.0167, 0.1879, 0.2237], ["O", 0.9735, 0.3704, 0.6155], ["O", 0.6315, 0.6302, 0.1842], ["Ga", 0.3679, 0.4317, 0.9469], ["O", 0.3801, 0.7171, 0.2196], ["Ga", 0.9602, 0.0247, 0.395], ["Al", 0.432, 0.7876, 0.7462], ["O", 0.7771, 0.2762, 0.7969], ["Ga", 0.5643, 0.3291, 0.1178], ["N", 0.3731, 0.7116, 0.4787], ["Ga", 0.5731, 0.1276, 0.9511], ["O", 0.2496, 0.0557, 0.1472], ["O", 0.4213, 0.5059, 0.2971], ["O", 0.691, 0.5147, 0.87], ["O", 0.6747, 0.9328, 0.8094], ["Ga", 0.585, 0.8866, 0.9563], ["O", 0.2196, 0.7683, 0.0689], ["O", 0.8506, 0.0883, 0.9228], ["Ga", 0.8378, 0.9885, 0.0589], ["O", 0.3806, 0.12, 0.554], ["O", 0.742, 0.8471, 0.5892], ["O", 0.167, 0.8473, 0.3081], ["N", 0.4799, 0.4501, 0.8331], ["Ga", 0.9178, 0.3447, 0.7608], ["O", 0.4465, 0.8978, 0.6384], ["O", 0.6403, 0.7344, 0.9563], ["N", 0.8375, 0.7243, 0.373], ["Al", 0.2751, 0.1612, 0.657], ["O", 0.3488, 0.0826, 0.7631], ["O", 0.3152, 0.6895, 0.7433], ["Ga", 0.7096, 0.6066, 0.3287], ["O", 0.8121, 0.538, 0.659], ["Ga", 0.2149, 0.7237, 0.2282], ["O", 0.9376, 0.4917, 0.8353], ["Ga", 0.1049, 0.4318, 0.2295], ["O", 0.7624, 0.3451, 0.4695], ["Ga", 0.8364, 0.3854, 0.2006], ["Ga", 0.3409, 0.9996, 0.8954], ["N", 0.0746, 0.708, 0.8665], ["O", 0.1894, 0.9696, 0.9281], ["N", 0.9717, 0.3383, 0.2853], ["N", 0.368, 0.4888, 0.5577]]}, "structure_after_r2scan": {"lattice_angstrom": [[11.226, -0.303, -0.004], [-0.303, 11.533, -0.093], [-0.004, -0.093, 11.779]], "sites_fractional": [["Ga", 0.4595, 0.5628, 0.4455], ["O", 0.4766, 0.455, 0.0825], ["O", 0.7696, 0.8551, 0.151], ["O", 0.4153, 0.0998, 0.9872], ["Ga", 0.9907, 0.7808, 0.7507], ["Al", 0.7073, 0.8048, 0.7362], ["O", 0.6549, 0.0201, 0.0276], ["Ga", 0.9932, 0.0262, 0.6456], ["Ga", 0.9543, 0.6156, 0.3294], ["Ga", 0.7431, 0.8449, 0.3082], ["Ga", 0.3673, 0.3487, 0.2967], ["O", 0.6749, 0.3564, 0.2242], ["O", 0.8331, 0.0749, 0.655], ["O", 0.4425, 0.2464, 0.1868], ["Ga", 0.6408, 0.3685, 0.8312], ["Ga", 0.4396, 0.8548, 0.4754], ["Ga", 0.4876, 0.0536, 0.6682], ["O", 0.8823, 0.6469, 0.0386], ["Ga", 0.0927, 0.8211, 0.9728], ["Ga", 0.2285, 0.9917, 0.2959], ["N", 0.7932, 0.9879, 0.3827], ["Ga", 0.1397, 0.3447, 0.9685], ["O", 0.1308, 0.1201, 0.6061], ["O", 0.0747, 0.458, 0.0685], ["O", 0.9904, 0.9267, 0.0491], ["O", 0.4585, 0.2866, 0.4101], ["O", 0.2254, 0.3391, 0.227], ["Ga", 0.9373, 0.509, 0.9993], ["O", 0.8281, 0.7298, 0.7847], ["O", 0.8518, 0.3663, 0.0409], ["Ga", 0.5613, 0.608, 0.8814], ["O", 0.9814, 0.7107, 0.6047], ["O", 0.1711, 0.3233, 0.4665], ["Ga", 0.2204, 0.4062, 0.5907], ["O", 0.2954, 0.3067, 0.6935], ["O", 0.574, 0.7115, 0.7504], ["O", 0.1048, 0.5979, 0.265], ["N", 0.0658, 0.2017, 0.0632], ["O", 0.6156, 0.1635, 0.3364], ["Ga", 0.4785, 0.1157, 0.4251], ["Ga", 0.7387, 0.002, 0.5382], ["N", 0.15, 0.5451, 0.6477], ["N", 0.8585, 0.1225, 0.1731], ["Ga", 0.8791, 0.7887, 0.5177], ["Ga", 0.7012, 0.4498, 0.5655], ["Ga", 0.3271, 0.1869, 0.0902], ["Ga", 0.7562, 0.0877, 0.7949], ["Al", 0.8194, 0.5798, 0.7935], ["Al", 0.1068, 0.1866, 0.4704], ["Ga", 0.989, 0.5431, 0.5981], ["O", 0.482, 0.8698, 0.0986], ["O", 0.9778, 0.9283, 0.5157], ["O", 0.2226, 0.4813, 0.8942], ["N", 0.3922, 0.9724, 0.3585], ["O", 0.9486, 0.1778, 0.47], ["Ga", 0.1796, 0.6017, 0.8042], ["O", 0.5824, 0.833, 0.3541], ["O", 0.0025, 0.9356, 0.7637], ["Ga", 0.9184, 0.2275, 0.9843], ["Ga", 0.9267, 0.3412, 0.4506], ["O", 0.5927, 0.0597, 0.5418], ["N", 0.43, 0.8636, 0.885], ["O", 0.0234, 0.2843, 0.8637], ["O", 0.2941, 0.3015, 0.9887], ["Ga", 0.7448, 0.7042, 0.0851], ["Ga", 0.4418, 0.413, 0.6871], ["O", 0.6011, 0.3702, 0.6653], ["Ga", 0.4686, 0.5927, 0.1669], ["Ga", 0.6198, 0.3319, 0.3755], ["N", 0.1039, 0.0935, 0.3366], ["O", 0.9605, 0.5122, 0.4471], ["O", 0.8376, 0.5332, 0.2436], ["O", 0.4257, 0.6311, 0.9969], ["Ga", 0.1083, 0.0485, 0.0427], ["O", 0.6117, 0.2799, 0.9742], ["Ga", 0.2941, 0.6324, 0.593], ["O", 0.5885, 0.1209, 0.7886], ["Ga", 0.7456, 0.1041, 0.2828], ["Ga", 0.4638, 0.8635, 0.2496], ["N", 0.62, 0.5087, 0.4359], ["Ga", 0.3681, 0.7773, 0.0157], ["Ga", 0.0199, 0.1893, 0.2206], ["O", 0.9707, 0.3703, 0.6142], ["O", 0.6325, 0.6409, 0.1959], ["Ga", 0.3727, 0.449, 0.9514], ["O", 0.3735, 0.7151, 0.2223], ["Ga", 0.959, 0.024, 0.3924], ["Al", 0.44, 0.7892, 0.746], ["O", 0.779, 0.2778, 0.8029], ["Ga", 0.563, 0.3321, 0.1125], ["N", 0.3821, 0.7039, 0.4769], ["Ga", 0.5703, 0.1271, 0.9479], ["O", 0.2421, 0.058, 0.1467], ["O", 0.4196, 0.5037, 0.2976], ["O", 0.7038, 0.5218, 0.8753], ["O", 0.6887, 0.9274, 0.819], ["Ga", 0.5876, 0.8844, 0.9592], ["O", 0.2112, 0.7646, 0.0681], ["O", 0.8506, 0.0907, 0.9267], ["Ga", 0.8302, 0.9957, 0.0652], ["O", 0.3837, 0.1224, 0.5578], ["O", 0.7445, 0.8455, 0.5932], ["O", 0.1523, 0.8484, 0.2964], ["N", 0.486, 0.455, 0.8367], ["Ga", 0.9234, 0.3478, 0.7603], ["O", 0.4575, 0.8914, 0.6347], ["O", 0.6451, 0.7347, 0.9668], ["N", 0.8323, 0.722, 0.3744], ["Al", 0.277, 0.159, 0.659], ["O", 0.3418, 0.0705, 0.7573], ["O", 0.3204, 0.6881, 0.7421], ["Ga", 0.7108, 0.5923, 0.3289], ["O", 0.8142, 0.5339, 0.6495], ["Ga", 0.2076, 0.7256, 0.224], ["O", 0.9382, 0.4972, 0.8385], ["Ga", 0.103, 0.435, 0.2247], ["O", 0.7594, 0.3344, 0.4666], ["Ga", 0.838, 0.3775, 0.1978], ["Ga", 0.3364, 0.9938, 0.8901], ["N", 0.0802, 0.7127, 0.8583], ["O", 0.1835, 0.9641, 0.933], ["N", 0.9715, 0.3359, 0.2834], ["N", 0.3743, 0.488, 0.5666]]}, "run_times": ["r²SCAN and HSE06 on the channel's crystal in our DFT code (4 atoms): 11 s on 16 vCPUs (Intel Xeon).", "melt, quench and vibrations of the glass with PET-MAD, 6 runs (123 atoms): 2,472 to 3,175 s each on 4 vCPUs (AMD EPYC).", "r²SCAN relaxation of the glass in our DFT code, 6 runs (123 atoms): 132 to 253 s each on 16 vCPUs (AMD EPYC, Intel Xeon).", "levels of the glass in our DFT code, once with HSE06 and twice with dielectric-dependent PBE0, 6 runs (123 atoms): 309 to 691 s each on 16 vCPUs (AMD EPYC, Intel Xeon).", "melt and quench of the insulator on the channel with PET-MAD, 10 runs (311 atoms): 1,195 to 1,805 s each on 16 vCPUs (AMD EPYC, Intel Xeon).", "r²SCAN relaxation of the stack in our DFT code, 10 runs (401 atoms): 343 to 696 s each on 16 vCPUs (AMD EPYC, Intel Xeon)."]}